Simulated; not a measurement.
{"formula": "EuC2", "space_group": "C2/c", "property": "magnetic ground state among collinear orders", "method": {"name": "r²SCAN", "program": "dft", "known_error": "On compounds whose moments are Eu's in our tests, it told rightly whether a magnet has a net moment or is an antiferromagnet in 40 of 65, gave a net moment to 25 of the 51 antiferromagnets, and gave moments to all 6 that have no magnetic order. Its competing phases and elements may have used any of our builds. Put on one zero, their energies agreed within 0.13 meV per atom in nine of ten, but about one magnetic run in fifty ended in another state."}, "notes": ["The moments are spins alone, and a site's is that within a sphere whose radius is about 0.4 of its atom's shortest bond.", "A real form can lie above another if it is made at high pressure or temperature. DFT can also misrank two forms, as r²SCAN puts rutile above anatase, and hcp Co above bcc.", "r²SCAN puts Eu's filled 4f levels too high, which narrows the gap of a compound of divalent Eu or closes it, and its volume can be 5% too small. It also binds trivalent Eu too weakly, by about 0.6 eV for each Eu atom beyond its usual error, in our test against measurement.", "r²SCAN can choose the wrong magnetic order in a metal."], "caution": "Some of these results are doubtful; see the notes after them.", "structure": {"cell": {"a": 6.771, "b": 4.286, "c": 7.259, "beta": 105.57}, "sites": [["Eu", "4e", 0, 0.1812, 0.25], ["C", "8f", 0.2107, 0.361, 0.9451]], "relaxed_in": "r²SCAN", "starting_structure": "a calculated one from the Materials Project"}, "values": {"magnetic_order": "antiferromagnetic", "kind_of_order_is_decided_in_this_method": false, "net_moment_μB_per_formula_unit": 0.0, "site_moments_μB": {"Eu": [6.58, -6.58]}, "list_of_orders": [{"order": "the ground state's order (spins opposed in half of the Eu–Eu pairs at 3.95 Å and none at 4.01 Å)", "energy_meV_per_magnetic_atom": -0.6}, {"order": "parallel spins", "energy_meV_per_magnetic_atom": 0}, {"order": "spins opposed in none of the Eu–Eu pairs at 3.95 Å and half at 4.01 Å", "energy_meV_per_magnetic_atom": 5.2}, {"order": "spins opposed in all of the Eu–Eu pairs at 3.95 Å and all at 4.01 Å", "energy_meV_per_magnetic_atom": 5.4}]}, "measured": ["The measured magnetic order is ferromagnetic, at 2.5 K, by vibrating-sample magnetometry, on a polycrystal (Heyer et al., arXiv:1103.0980, 2011).", "A real order can be non-collinear, or repeat over a longer distance than any of the few arrangements that are calculated.", "Measured: saturation moment per atom 2.233 μB (ceramic, 2.5 K, vibrating sample magnetometry up to 14 T)."], "ground_state": {"method": "r²SCAN", "program": "dft", "energy_above_hull_meV_per_atom": 44}, "notes_on_the_results": {"notes": ["By their coarse meshes of k-points, the list's energies can be several meV off.", "Another structure of this formula, one from the Materials Project in space group I4/mmm, lies 7 meV per atom below the crystal.", "The magnetic order is undecided, since the lowest states are too close to rank with confidence. One of them has a net moment of 6.9 μB per formula unit, and the values are for another. Spins are opposed in half of the Eu–Eu pairs at 3.95 Å and in none at 4.01 Å. The spins form (001) layers 3.5 Å apart, two up and two down.", "This is the lowest state found from ten collinear starts. The list's distances and energies, per Eu, are from rougher runs with fewer k-points, on the structure relaxed from parallel spins. With the two compared states relaxed and with the full k-points, this state lies 1.3 meV per Eu below parallel spins. The list leaves out further states, from +5.7 up.", "In its magnetic order, a distortion strains the crystal by up to 0.6% and shifts atoms by up to 0.02 Å, which is averaged out in the structure that is given."]}}